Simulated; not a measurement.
{"formula": "TiMo2", "space_group": "I4/mmm", "property": "Bader charges", "method": {"name": "r²SCAN, with Bader's analysis of the density", "program": "our DFT code", "known_error": "In our tests on over 100 crystals, our DFT code's and VASP's mean charges of an element differed by 0.01 e in the median, and by about 0.3 e at most, in perchlorates, where our DFT code's match a calculation with all the electrons."}, "notes": ["A Bader charge is not an oxidation state: in a salt it's usually smaller, and in an alloy it also counts how the atoms share the space.", "Our own script averages the atoms' charges, and gives any maximum of the density on a bond between two like atoms of a non-metal or metalloid to those atoms.", "Electrons between the atoms, as in an electride, count as an atom's unless the density has a maximum there."], "structure": {"cell": {"a": 3.136, "c": 9.575}, "sites": [["Ti", "2a", 0, 0, 0], ["Mo", "4e", 0, 0, 0.3264]], "relaxed_in": "r²SCAN", "starting_structure": "a calculated one from the Open Quantum Materials Database"}, "values": {"mean_charges_e": {"Ti": 1.13, "Mo": -0.56}, "mean_basin_volumes_Å3": {"Ti": 10.6, "Mo": 18.3}}, "ground_state": {"method": "r²SCAN", "program": "our DFT code", "energy_above_hull_meV_per_atom": 0, "magnetic_order": "none"}, "run_times": {"this_property": ["Our DFT code, r²SCAN single point with Bader charges (3 atoms, 4,608 k-points): 14 s on 4 vCPUs (AMD EPYC)."]}}